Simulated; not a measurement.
{"series": "a molecule that takes the H off one passivated site (at H160, a dangling bond on Ga, backed by three N) in a stack of Si₃N₄ on the polar faces of GaN, by the molecule", "what_changes": "the molecule", "about": "These values are gathered from the members' own records, and the series may have further members that aren't given here. A pair of members is compared in the methods that have both. The methods disagree on it if two put it in opposite orders, each by more than any stated margin, and it's otherwise too close to tell if one is within that margin. Signs are counted likewise. A percentage is null where the mean size is within the margin. Agreement between methods doesn't show that they're right.", "quantities": [{"quantity": "the barrier from the start, in eV", "methods_and_checks": [{"for": ["HF"], "about": "Plane-wave PAW DFT, with waves that fade out about a cutoff of 510 eV and end at 561, the one k-point (¼, ¼, ¼) and 0.01 eV of Gaussian smearing. A learned potential proposed each route, and r²SCAN and HSE06 each relaxed its ends and its elastic band, unless a member's note says otherwise. The other hybrids are single points on HSE06's path, and the other functionals on r²SCAN's. Each member has its own lowest route, so the partner atoms can differ, as well as what the series changes. A route has a start and an end. Each is this route's own local minimum, with the reactants or the products side by side, and their lowest form can lie well under it. A site alone was relaxed once from the clean stack's structure, with no search for lower forms. Against 10 measured activation energies of H₂'s reaction with dangling bonds and of the H's loss, with zero-point terms, HSE06 was 0.35 eV off on average (16% of their size). That missed our marks, but beat predicting no change between like cases. The others' mean misses were: HISS 0.36 eV (17%), r²SCAN 0.39 eV (18%). At the Si and Ge of a channel, its barriers counted from H₂ in the gas were on average 0.33 eV too low (21%), and its energies to free an H atom 0.48 eV too high (18%). Some of the measured barriers count from H₂ dissolved in the oxide, which could move that first error by 0.1 eV (6%) either way. Those are all in Si, SiGe, SiC or SiO₂, and no other material's, passivant's or step's energy was checked."}, {"for": ["H₂"], "about": "Plane-wave PAW DFT, with waves that fade out about a cutoff of 510 eV and end at 561, the one k-point (¼, ¼, ¼) and 0.01 eV of Gaussian smearing. A learned potential proposed each route, and r²SCAN and HSE06 each relaxed its ends and its elastic band, unless a member's note says otherwise. The other hybrids are single points on HSE06's path, and the other functionals on r²SCAN's. Each member has its own lowest route, so the partner atoms can differ, as well as what the series changes. A route has a start and an end. Each is this route's own local minimum, with the reactants or the products side by side, and their lowest form can lie well under it. Against 10 measured activation energies of H₂'s reaction with dangling bonds and of the H's loss, with zero-point terms, HSE06 was 0.35 eV off on average (16% of their size). That missed our marks, but beat predicting no change between like cases. The others' mean misses were: HISS 0.36 eV (17%), r²SCAN 0.39 eV (18%). At the Si and Ge of a channel, its barriers counted from H₂ in the gas were on average 0.33 eV too low (21%), and its energies to free an H atom 0.48 eV too high (18%). Some of the measured barriers count from H₂ dissolved in the oxide, which could move that first error by 0.1 eV (6%) either way. Those are all in Si, SiGe, SiC or SiO₂, and no other material's, passivant's or step's energy was checked."}], "members": [{"member": "HF", "note": "In HSE06 the start lies under 0.03 eV below the top, and so is hardly a minimum. In r²SCAN the program warned that the band's barrier is doubtful. In r²SCAN no point of the path is higher than its start, which stands for the top.", "HSE06": 0.0, "HISS": 0.03, "r²SCAN": 0.0, "r²SCAN+rVV10": 0.0, "RPBE": 0.0}, {"member": "H₂", "note": "In HSE06 and r²SCAN the end's H₂ is stretched, so it is bound to the site and not free. In r²SCAN the end lies under 0.03 eV below the top, and so is hardly a minimum.", "HSE06": 0.71, "HISS": 0.72, "r²SCAN": 0.7, "r²SCAN+rVV10": 0.72, "RPBE": 0.78}], "agreement": {"margin": 0.05, "all methods": {"on_each_member's_sign": {"agree": 1, "disagree": 0, "too_close_to_tell": 1}, "on_each_pair's_order": {"agree": 1, "disagree": 0}}, "HISS against HSE06": {"on_each_member's_sign": {"agree": 1, "disagree": 0, "too_close_to_tell": 1}, "on_each_pair's_order": {"agree": 1, "disagree": 0}, "mean_difference": 0.02, "mean_absolute_difference_as_percent_of_the_mean_size": 5.6, "mean_absolute_difference_in_changes_between_members_as_percent_of_their_mean_size": 2.8}, "r²SCAN against HSE06": {"on_each_member's_sign": {"agree": 1, "disagree": 0, "too_close_to_tell": 1}, "on_each_pair's_order": {"agree": 1, "disagree": 0}, "mean_difference": -0.005, "mean_absolute_difference_as_percent_of_the_mean_size": 1.4, "mean_absolute_difference_in_changes_between_members_as_percent_of_their_mean_size": 1.4}, "r²SCAN+rVV10 against HSE06": {"on_each_member's_sign": {"agree": 1, "disagree": 0, "too_close_to_tell": 1}, "on_each_pair's_order": {"agree": 1, "disagree": 0}, "mean_difference": 0.005, "mean_absolute_difference_as_percent_of_the_mean_size": 1.4, "mean_absolute_difference_in_changes_between_members_as_percent_of_their_mean_size": 1.4}, "RPBE against HSE06": {"on_each_member's_sign": {"agree": 1, "disagree": 0, "too_close_to_tell": 1}, "on_each_pair's_order": {"agree": 1, "disagree": 0}, "mean_difference": 0.035, "mean_absolute_difference_as_percent_of_the_mean_size": 9.9, "mean_absolute_difference_in_changes_between_members_as_percent_of_their_mean_size": 9.9}}}, {"quantity": "the reverse barrier, in eV", "methods_and_checks": [{"for": ["HF"], "about": "Plane-wave PAW DFT, with waves that fade out about a cutoff of 510 eV and end at 561, the one k-point (¼, ¼, ¼) and 0.01 eV of Gaussian smearing. A learned potential proposed each route, and r²SCAN and HSE06 each relaxed its ends and its elastic band, unless a member's note says otherwise. The other hybrids are single points on HSE06's path, and the other functionals on r²SCAN's. Each member has its own lowest route, so the partner atoms can differ, as well as what the series changes. A route has a start and an end. Each is this route's own local minimum, with the reactants or the products side by side, and their lowest form can lie well under it. A site alone was relaxed once from the clean stack's structure, with no search for lower forms. Against 10 measured activation energies of H₂'s reaction with dangling bonds and of the H's loss, with zero-point terms, HSE06 was 0.35 eV off on average (16% of their size). That missed our marks, but beat predicting no change between like cases. The others' mean misses were: HISS 0.36 eV (17%), r²SCAN 0.39 eV (18%). At the Si and Ge of a channel, its barriers counted from H₂ in the gas were on average 0.33 eV too low (21%), and its energies to free an H atom 0.48 eV too high (18%). Some of the measured barriers count from H₂ dissolved in the oxide, which could move that first error by 0.1 eV (6%) either way. Those are all in Si, SiGe, SiC or SiO₂, and no other material's, passivant's or step's energy was checked."}, {"for": ["H₂"], "about": "Plane-wave PAW DFT, with waves that fade out about a cutoff of 510 eV and end at 561, the one k-point (¼, ¼, ¼) and 0.01 eV of Gaussian smearing. A learned potential proposed each route, and r²SCAN and HSE06 each relaxed its ends and its elastic band, unless a member's note says otherwise. The other hybrids are single points on HSE06's path, and the other functionals on r²SCAN's. Each member has its own lowest route, so the partner atoms can differ, as well as what the series changes. A route has a start and an end. Each is this route's own local minimum, with the reactants or the products side by side, and their lowest form can lie well under it. Against 10 measured activation energies of H₂'s reaction with dangling bonds and of the H's loss, with zero-point terms, HSE06 was 0.35 eV off on average (16% of their size). That missed our marks, but beat predicting no change between like cases. The others' mean misses were: HISS 0.36 eV (17%), r²SCAN 0.39 eV (18%). At the Si and Ge of a channel, its barriers counted from H₂ in the gas were on average 0.33 eV too low (21%), and its energies to free an H atom 0.48 eV too high (18%). Some of the measured barriers count from H₂ dissolved in the oxide, which could move that first error by 0.1 eV (6%) either way. Those are all in Si, SiGe, SiC or SiO₂, and no other material's, passivant's or step's energy was checked."}], "members": [{"member": "HF", "note": "In HSE06 the start lies under 0.03 eV below the top, and so is hardly a minimum. In r²SCAN the program warned that the band's barrier is doubtful. In r²SCAN no point of the path is higher than its start, which stands for the top.", "HSE06": 0.87, "HISS": 0.97, "r²SCAN": 0.89, "r²SCAN+rVV10": 0.88, "RPBE": 0.84}, {"member": "H₂", "note": "In HSE06 and r²SCAN the end's H₂ is stretched, so it is bound to the site and not free. In r²SCAN the end lies under 0.03 eV below the top, and so is hardly a minimum.", "HSE06": 0.05, "HISS": 0.1, "r²SCAN": 0.0, "r²SCAN+rVV10": 0.0, "RPBE": 0.0}], "agreement": {"margin": 0.05, "all methods": {"on_each_member's_sign": {"agree": 1, "disagree": 0, "too_close_to_tell": 1}, "on_each_pair's_order": {"agree": 1, "disagree": 0}}, "HISS against HSE06": {"on_each_member's_sign": {"agree": 1, "disagree": 0, "too_close_to_tell": 1}, "on_each_pair's_order": {"agree": 1, "disagree": 0}, "mean_difference": 0.075, "mean_absolute_difference_as_percent_of_the_mean_size": 16.3, "mean_absolute_difference_in_changes_between_members_as_percent_of_their_mean_size": 6.1}, "r²SCAN against HSE06": {"on_each_member's_sign": {"agree": 1, "disagree": 0, "too_close_to_tell": 1}, "on_each_pair's_order": {"agree": 1, "disagree": 0}, "mean_difference": -0.015, "mean_absolute_difference_as_percent_of_the_mean_size": 7.6, "mean_absolute_difference_in_changes_between_members_as_percent_of_their_mean_size": 8.5}, "r²SCAN+rVV10 against HSE06": {"on_each_member's_sign": {"agree": 1, "disagree": 0, "too_close_to_tell": 1}, "on_each_pair's_order": {"agree": 1, "disagree": 0}, "mean_difference": -0.02, "mean_absolute_difference_as_percent_of_the_mean_size": 6.5, "mean_absolute_difference_in_changes_between_members_as_percent_of_their_mean_size": 7.3}, "RPBE against HSE06": {"on_each_member's_sign": {"agree": 1, "disagree": 0, "too_close_to_tell": 1}, "on_each_pair's_order": {"agree": 1, "disagree": 0}, "mean_difference": -0.04, "mean_absolute_difference_as_percent_of_the_mean_size": 8.7, "mean_absolute_difference_in_changes_between_members_as_percent_of_their_mean_size": 2.4}}}, {"quantity": "the reaction energy, in eV", "methods_and_checks": [{"for": ["HF"], "about": "Plane-wave PAW DFT, with waves that fade out about a cutoff of 510 eV and end at 561, the one k-point (¼, ¼, ¼) and 0.01 eV of Gaussian smearing. A learned potential proposed each route, and r²SCAN and HSE06 each relaxed its ends and its elastic band, unless a member's note says otherwise. The other hybrids are single points on HSE06's path, and the other functionals on r²SCAN's. Each member has its own lowest route, so the partner atoms can differ, as well as what the series changes. A route has a start and an end. Each is this route's own local minimum, with the reactants or the products side by side, and their lowest form can lie well under it. A site alone was relaxed once from the clean stack's structure, with no search for lower forms. Against 10 measured activation energies of H₂'s reaction with dangling bonds and of the H's loss, with zero-point terms, HSE06 was 0.35 eV off on average (16% of their size). That missed our marks, but beat predicting no change between like cases. The others' mean misses were: HISS 0.36 eV (17%), r²SCAN 0.39 eV (18%). At the Si and Ge of a channel, its barriers counted from H₂ in the gas were on average 0.33 eV too low (21%), and its energies to free an H atom 0.48 eV too high (18%). Some of the measured barriers count from H₂ dissolved in the oxide, which could move that first error by 0.1 eV (6%) either way. Those are all in Si, SiGe, SiC or SiO₂, and no other material's, passivant's or step's energy was checked."}, {"for": ["H₂"], "about": "Plane-wave PAW DFT, with waves that fade out about a cutoff of 510 eV and end at 561, the one k-point (¼, ¼, ¼) and 0.01 eV of Gaussian smearing. A learned potential proposed each route, and r²SCAN and HSE06 each relaxed its ends and its elastic band, unless a member's note says otherwise. The other hybrids are single points on HSE06's path, and the other functionals on r²SCAN's. Each member has its own lowest route, so the partner atoms can differ, as well as what the series changes. A route has a start and an end. Each is this route's own local minimum, with the reactants or the products side by side, and their lowest form can lie well under it. Against 10 measured activation energies of H₂'s reaction with dangling bonds and of the H's loss, with zero-point terms, HSE06 was 0.35 eV off on average (16% of their size). That missed our marks, but beat predicting no change between like cases. The others' mean misses were: HISS 0.36 eV (17%), r²SCAN 0.39 eV (18%). At the Si and Ge of a channel, its barriers counted from H₂ in the gas were on average 0.33 eV too low (21%), and its energies to free an H atom 0.48 eV too high (18%). Some of the measured barriers count from H₂ dissolved in the oxide, which could move that first error by 0.1 eV (6%) either way. Those are all in Si, SiGe, SiC or SiO₂, and no other material's, passivant's or step's energy was checked."}], "members": [{"member": "HF", "note": "In HSE06 the start lies under 0.03 eV below the top, and so is hardly a minimum. In r²SCAN the program warned that the band's barrier is doubtful. In r²SCAN no point of the path is higher than its start, which stands for the top.", "HSE06": -0.87, "HISS": -0.93, "r²SCAN": -0.89, "r²SCAN+rVV10": -0.88, "RPBE": -0.84}, {"member": "H₂", "note": "In HSE06 and r²SCAN the end's H₂ is stretched, so it is bound to the site and not free. In r²SCAN the end lies under 0.03 eV below the top, and so is hardly a minimum.", "HSE06": 0.66, "HISS": 0.62, "r²SCAN": 0.7, "r²SCAN+rVV10": 0.72, "RPBE": 0.78}], "agreement": {"margin": 0.05, "all methods": {"on_each_member's_sign": {"agree": 2, "disagree": 0}, "on_each_pair's_order": {"agree": 1, "disagree": 0}}, "HISS against HSE06": {"on_each_member's_sign": {"agree": 2, "disagree": 0}, "on_each_pair's_order": {"agree": 1, "disagree": 0}, "mean_difference": -0.05, "mean_absolute_difference_as_percent_of_the_mean_size": 6.5, "mean_absolute_difference_in_changes_between_members_as_percent_of_their_mean_size": 1.3}, "r²SCAN against HSE06": {"on_each_member's_sign": {"agree": 2, "disagree": 0}, "on_each_pair's_order": {"agree": 1, "disagree": 0}, "mean_difference": 0.01, "mean_absolute_difference_as_percent_of_the_mean_size": 3.9, "mean_absolute_difference_in_changes_between_members_as_percent_of_their_mean_size": 3.9}, "r²SCAN+rVV10 against HSE06": {"on_each_member's_sign": {"agree": 2, "disagree": 0}, "on_each_pair's_order": {"agree": 1, "disagree": 0}, "mean_difference": 0.025, "mean_absolute_difference_as_percent_of_the_mean_size": 4.6, "mean_absolute_difference_in_changes_between_members_as_percent_of_their_mean_size": 4.6}, "RPBE against HSE06": {"on_each_member's_sign": {"agree": 2, "disagree": 0}, "on_each_pair's_order": {"agree": 1, "disagree": 0}, "mean_difference": 0.075, "mean_absolute_difference_as_percent_of_the_mean_size": 9.8, "mean_absolute_difference_in_changes_between_members_as_percent_of_their_mean_size": 5.9}}}, {"quantity": "the top's height over the separated reactants, with the site neutral, any molecule in the gas and any carrier at the band edge of GaN, in eV", "methods_and_checks": [{"for": ["HF"], "about": "Plane-wave PAW DFT, with waves that fade out about a cutoff of 510 eV and end at 561, the one k-point (¼, ¼, ¼) and 0.01 eV of Gaussian smearing. A learned potential proposed each route, and r²SCAN and HSE06 each relaxed its ends and its elastic band, unless a member's note says otherwise. The other hybrids are single points on HSE06's path, and the other functionals on r²SCAN's. Each member has its own lowest route, so the partner atoms can differ, as well as what the series changes. A route has a start and an end. Each is this route's own local minimum, with the reactants or the products side by side, and their lowest form can lie well under it. A site alone was relaxed once from the clean stack's structure, with no search for lower forms. Against 10 measured activation energies of H₂'s reaction with dangling bonds and of the H's loss, with zero-point terms, HSE06 was 0.35 eV off on average (16% of their size). That missed our marks, but beat predicting no change between like cases. The others' mean misses were: HISS 0.36 eV (17%), r²SCAN 0.39 eV (18%). At the Si and Ge of a channel, its barriers counted from H₂ in the gas were on average 0.33 eV too low (21%), and its energies to free an H atom 0.48 eV too high (18%). Some of the measured barriers count from H₂ dissolved in the oxide, which could move that first error by 0.1 eV (6%) either way. Those are all in Si, SiGe, SiC or SiO₂, and no other material's, passivant's or step's energy was checked."}, {"for": ["H₂"], "about": "Plane-wave PAW DFT, with waves that fade out about a cutoff of 510 eV and end at 561, the one k-point (¼, ¼, ¼) and 0.01 eV of Gaussian smearing. A learned potential proposed each route, and r²SCAN and HSE06 each relaxed its ends and its elastic band, unless a member's note says otherwise. The other hybrids are single points on HSE06's path, and the other functionals on r²SCAN's. Each member has its own lowest route, so the partner atoms can differ, as well as what the series changes. A route has a start and an end. Each is this route's own local minimum, with the reactants or the products side by side, and their lowest form can lie well under it. Against 10 measured activation energies of H₂'s reaction with dangling bonds and of the H's loss, with zero-point terms, HSE06 was 0.35 eV off on average (16% of their size). That missed our marks, but beat predicting no change between like cases. The others' mean misses were: HISS 0.36 eV (17%), r²SCAN 0.39 eV (18%). At the Si and Ge of a channel, its barriers counted from H₂ in the gas were on average 0.33 eV too low (21%), and its energies to free an H atom 0.48 eV too high (18%). Some of the measured barriers count from H₂ dissolved in the oxide, which could move that first error by 0.1 eV (6%) either way. Those are all in Si, SiGe, SiC or SiO₂, and no other material's, passivant's or step's energy was checked."}], "members": [{"member": "HF", "note": "In HSE06 the start lies under 0.03 eV below the top, and so is hardly a minimum. In r²SCAN the program warned that the band's barrier is doubtful. In r²SCAN no point of the path is higher than its start, which stands for the top.", "HSE06": 1.82, "HISS": 1.82, "r²SCAN": 1.57, "r²SCAN+rVV10": 1.38, "RPBE": 2.32}, {"member": "H₂", "note": "In HSE06 and r²SCAN the end's H₂ is stretched, so it is bound to the site and not free. In r²SCAN the end lies under 0.03 eV below the top, and so is hardly a minimum.", "HSE06": 1.6, "HISS": 1.63, "r²SCAN": 1.53, "r²SCAN+rVV10": 1.43, "RPBE": 1.95}], "agreement": {"margin": 0.05, "all methods": {"on_each_member's_sign": {"agree": 2, "disagree": 0}, "on_each_pair's_order": {"agree": 0, "disagree": 0, "too_close_to_tell": 1}}, "HISS against HSE06": {"on_each_member's_sign": {"agree": 2, "disagree": 0}, "on_each_pair's_order": {"agree": 1, "disagree": 0}, "mean_difference": 0.015, "mean_absolute_difference_as_percent_of_the_mean_size": 0.9, "mean_absolute_difference_in_changes_between_members_as_percent_of_their_mean_size": 13.6}, "r²SCAN against HSE06": {"on_each_member's_sign": {"agree": 2, "disagree": 0}, "on_each_pair's_order": {"agree": 0, "disagree": 0, "too_close_to_tell": 1}, "mean_difference": -0.16, "mean_absolute_difference_as_percent_of_the_mean_size": 9.4, "mean_absolute_difference_in_changes_between_members_as_percent_of_their_mean_size": 81.8}, "r²SCAN+rVV10 against HSE06": {"on_each_member's_sign": {"agree": 2, "disagree": 0}, "on_each_pair's_order": {"agree": 0, "disagree": 0, "too_close_to_tell": 1}, "mean_difference": -0.305, "mean_absolute_difference_as_percent_of_the_mean_size": 17.8, "mean_absolute_difference_in_changes_between_members_as_percent_of_their_mean_size": 122.7}, "RPBE against HSE06": {"on_each_member's_sign": {"agree": 2, "disagree": 0}, "on_each_pair's_order": {"agree": 1, "disagree": 0}, "mean_difference": 0.425, "mean_absolute_difference_as_percent_of_the_mean_size": 24.9, "mean_absolute_difference_in_changes_between_members_as_percent_of_their_mean_size": 68.2}}}]}